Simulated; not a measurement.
{"step": "CHOH* → CH* + OH*", "face": "tetragonal MoSi₂(110)", "about": "Part of a network of reactions for the thermal atomic layer deposition of MoSi2 on itself. The slab was cut from the crystal at rev-vdW-DF2's lattice (a = 3.215, c = 7.867 Å), and is 6.8 Å thick, with its lowest 50% of atoms held and Mo and Si outermost. In rev-vdW-DF2 its surface energy is 8% above that of the lowest face that was tried, (112), at chemical potentials midway between those of the film's equilibria with its two neighbouring solids. In rev-vdW-DF2's tests of this slab with Cl, CO and an adatom, a finer k-mesh than the energies' moved an energy of adsorption by up to 0.005 eV (0.2%), a wider cell (where the site was the same) by 0.007 eV (0.3%), and more held layers by 0.04 eV (2.1%), where the percentages are of those energies' mean size. The film is taken to be this form of the crystal, though it may grow in another, or be amorphous.", "method": "Plane-wave PAW DFT in our DFT code. rev-vdW-DF2 made the structures and vibrations, from starts that learned potentials proposed, and r²SCAN+rVV10, optB88-vdW and RPBE are single points on those structures. optB88-vdW is close kin to rev-vdW-DF2, so their agreement shows little, and RPBE has no dispersion, so it binds large fragments too weakly. A star marks what is adsorbed. Each fragment is alone in its cell on a clean face, where a film that grows is crowded and rough. Energies are electronic, with no zero-point energy unless they say so. The slab is Mo28Si56, with its lowest 42 atoms held, in a cell of 1.25 nm² by 22.5 Å, with a dipole correction. Its k-mesh is 2×2 shifted for structures and 3×3 for energies, which are extrapolated from a Gaussian smearing of 0.2 eV. Each energy had a search for lower electronic states. rev-vdW-DF2's also tested for a magnet, and the other methods have spin only where it found one. Wavenumbers are with the slab held still, so by the reduced mass the stretch of a bond to one of its atoms is too low, by up to about half where that atom is much the lighter. Reactants and products are each at their lowest found, and apart, from runs that aren't among those timed here. Atoms count as bonded within 1.22 times the sum of their covalent radii plus 0.1 Å, and hollows of different stacking aren't told apart.", "search": "The learned potential PET-MAD began 18 scans and 40 guesses with the bonds half made, and refined the lowest, which it also tried at 24 other places. Another learned potential climbed from 32 copies of the lowest tops. DFT tried 3 of the lowest paths, and a lower one may exist. Moves between sites and conformers are taken to be faster than the step. One calculator jumped between all these structures, which is the likely cause of any warning on its trajectory's energy.", "known_errors": ["Against 15 barriers of small molecules on Ru, Rh, Ir and NiAl, derived from measurements (three are those of functionals that match molecular beams, one of them RPBE), the mean absolute error was 0.41 eV (46% of the mean size) in rev-vdW-DF2, 0.50 (55%) in r²SCAN+rVV10, 0.35 (39%) in optB88-vdW and 0.16 (18%) in RPBE. On average rev-vdW-DF2 put the 7 from the gas 0.56 eV (77%) too low, the 5 splittings on the surface 0.29 eV (31%) too low and the 3 recombinations 0.28 eV (22%) too high. In rev-vdW-DF2, 29 differences between them of over 0.2 eV (0.87 on average) were 58% off, and 86% had the right sign. So rev-vdW-DF2 missed our pass mark (0.2 eV and 25%, with differences under 50% off and 85% right in sign). RPBE met it. Trends between faces are barely tested. No measured case had a halogen, a precursor or a large ligand, or was on Mo or a silicide.", "A random 162 steps were searched again on PET-MAD alone, about three times as hard and from another seed. In rev-vdW-DF2 its top was over 0.1 eV lower (about 14% of a typical barrier) in 24, and that much higher in 11. Only 10 of the lower ones were converged saddles that lead to the products, and those were at most 0.5 eV lower.", "As a test of the program alone, VASP made r²SCAN+rVV10 single points on the same structures for 1099 steps of smaller fragments without spin. Its barriers differed from our DFT code's by a mean 0.004 eV (0.6% of their mean size), and by at most 0.03."], "outcome": "The top is a saddle that was converged on DFT's forces, with a negative curvature along its mode. DFT relaxations from its two sides gave the structures before and after it. Those could stop at 0.05 eV/Å, so either may be a shelf and no true minimum.", "top_above_the_reactants_eV": {"rev-vdW-DF2": 0.1, "r²SCAN+rVV10": 0.13, "optB88-vdW": 0.09, "RPBE": 0.1, "range": "0.04 eV, 38% of their mean size (0.04 eV without RPBE)"}, "reaction_energy_eV": {"rev-vdW-DF2": -2.0, "r²SCAN+rVV10": -2.2, "optB88-vdW": -2.02, "RPBE": -1.87, "range": "0.33 eV, 16% of their mean size (0.20 eV without RPBE)", "signs": "agree"}, "rates": {"about": "By transition-state theory, at kT/h over the highest in free energy of the top and the two sides, with no tunnelling, diffusion or count of equivalent paths. Where two fragments meet, a constant is per site, and is to be multiplied by both coverages. The adsorbate's atoms vibrate harmonically on a rigid slab, with imaginary modes and those under 50 cm⁻¹ raised to that, which understates the entropy of what is loosely bound.", "°C": [200, 300, 400], "forward": {"rev-vdW-DF2_zero_point_change_to_the_top_eV": -0.05, "rev-vdW-DF2_prefactor_over_the_top_at_300_°C_per_s": "9.1e+12", "log10_rate_constant_per_s": {"rev-vdW-DF2": [12.4, 12.5, 12.6], "r²SCAN+rVV10": [12.1, 12.3, 12.5], "optB88-vdW": [12.5, 12.7, 12.7], "RPBE": [12.4, 12.5, 12.7], "range": [0.4, 0.4, 0.2], "range_without_RPBE": [0.4, 0.4, 0.2]}}, "backward": {"rev-vdW-DF2_zero_point_change_to_the_top_eV": -0.02, "rev-vdW-DF2_prefactor_over_the_top_at_300_°C_per_s": "1.1e+13", "log10_rate_constant_per_s": {"rev-vdW-DF2": [-9.1, -5.2, -2.4], "r²SCAN+rVV10": [-11.5, -7.2, -4.1], "optB88-vdW": [-9.3, -5.3, -2.6], "RPBE": [-7.7, -4.1, -1.5], "range": [3.8, 3.1, 2.6], "range_without_RPBE": [2.4, 2.0, 1.7]}}}, "in_rev-vdW-DF2": {"apart": {"CHOH*": "C to 1 Mo and 2 Si; O to 1 Mo", "CH*": "C to 2 Mo and 2 Si", "OH*": "O to 1 Mo and 1 Si"}, "along_the_path": {"before": {"eV_against_the_top_on_the_structures_mesh": -0.1, "parting_C1–O3_Å": 1.5, "bonded": "C to 1 Mo and 2 Si; O to 1 Mo"}, "top": {"eV_against_the_top_on_the_structures_mesh": 0.0, "parting_C1–O3_Å": 1.74, "bonded": "C to 1 Mo and 2 Si; O to 1 Mo"}, "after": {"eV_against_the_top_on_the_structures_mesh": -1.58, "parting_C1–O3_Å": 2.89, "bonded": "C to 2 Mo and 2 Si; O to 1 Mo"}}, "at_the_top": {"bonds_to_the_slab_Å": {"C1–Si(s)": [1.92, 1.92], "C1–Mo(s)": [2.52], "O3–Mo(s)": [2.17]}, "own_bonds_Å": {"C1–H2": 1.1, "C1–O3": 1.74, "O3–H4": 0.98}, "bader_charge_e": -1.52, "bader_charges_e": {"C1": -1.16, "H2": 0.07, "O3": -0.97, "H4": 0.54}, "work_function_eV": {"clean": 4.45, "with_it": 4.27}, "d_band_centre_of_the_bonded_atoms_when_clean_eV": -0.11, "largest_move_of_a_slab_atom_Å": 0.15, "wavenumbers_cm-1": "382i 140 208 390 503 543 639 729 873 1081 2998 3590", "structure_Å": "C1 0.00 0.00 1.40; H2 0.08 0.51 2.36; O3 -0.35 -1.57 2.07; H4 0.48 -1.84 2.50; Si(s) 1.39 0.12 0.07; Si(s) -1.26 0.61 0.08; Mo(s) -0.39 -2.02 -0.05"}}, "run_times": ["a search for a fragment's poses with the learned potential PET-MAD (88 atoms): 333 s on 16 vCPUs (AMD EPYC).", "a search for a step's saddles with the learned potential PET-MAD (88 atoms): 1,301 s on 16 vCPUs (Intel Xeon).", "rev-vdW-DF2 search for a saddle and its ends in our DFT code, with the learned potential PET-MAD choosing the steps, 2 runs (88 atoms): 771 to 3,078 s each on 16 vCPUs (Intel Xeon).", "rev-vdW-DF2 relaxation of a slab in our DFT code (84 atoms): 23 s on 16 vCPUs (AMD EPYC).", "rev-vdW-DF2 single point on a slab in our DFT code, with a search for lower electronic states, 3 runs (84 to 88 atoms): 35 to 377 s each on 16 vCPUs (AMD EPYC, Intel Xeon).", "r²SCAN+rVV10 single point on a slab in our DFT code, with a search for lower electronic states, 2 runs (84 to 88 atoms): 158 to 251 s each on 16 vCPUs (AMD EPYC, Intel Xeon).", "optB88-vdW single point on a slab in our DFT code, with a search for lower electronic states, 2 runs (84 to 88 atoms): 63 to 77 s each on 16 vCPUs (AMD EPYC, Intel Xeon).", "RPBE single point on a slab in our DFT code, with a search for lower electronic states, 2 runs (84 to 88 atoms): 92 to 101 s each on 16 vCPUs (Intel Xeon).", "searches for saddles and their ends with a learned potential, and not DFT (88 atoms): 24 s on one shared H100.", "rev-vdW-DF2 force constants of an adsorbate by finite differences in our DFT code (88 atoms): 814 s on 16 vCPUs (Intel Xeon)."]}